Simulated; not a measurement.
{"formula": "Mn2GeO4", "space_group": "Pnma", "property": "surface energy and band edges", "of": {"face": "(0 1 0)", "termination": "half a plane of Mn, with O at 0.19 Å beneath it as cut"}, "method": {"name": "r²SCAN+U (U = 1.7 eV on Mn) on a slab", "program": "dft"}, "notes": ["The cut leaves half of one plane on each side, and a face that ends in a whole plane can have very different values.", "The cut breaks 18.4 Mn–O (2.15 to 2.26 Å) bonds per nm², for the two new faces together.", "With a U, the d or f electrons at a face may have several states, and no other was sought.", "The slab is bare and stoichiometric. A learned potential (PET-OMat) chose its cut and starting positions, from which r²SCAN+U relaxed it.", "The remaining notes are on the crystal's structure and ground state.", "In our tests on oxides of divalent Mn or Ni, the gap in r²SCAN with a U was mostly too narrow, by up to 1.8 eV.", "r²SCAN+U can choose the wrong magnetic order, or give one to a crystal that really has none."], "caution": "Some of these results are doubtful; see the notes after them.", "structure": {"cell": {"a": 10.704, "b": 6.311, "c": 5.067}, "sites": [["Mn", "4a", 0, 0, 0], ["Mn", "4c", 0.2201, 0.25, 0.489], ["Ge", "4c", 0.4031, 0.25, 0.9341], ["O", "4c", 0.0537, 0.25, 0.7198], ["O", "4c", 0.4064, 0.25, 0.2775], ["O", "8d", 0.1652, 0.5295, 0.2743]], "relaxed_in": "r²SCAN+U (U = 1.7 eV on Mn)", "starting_structure": "a calculated one from the Materials Project", "slab": {"atoms": 56, "thickness_A": 12.6, "surface_cell": {"a": 5.07, "b": 10.7, "gamma": 90.0}}}, "values": {"surface_energy_J_per_m2": null, "ionisation_energy_eV": null, "electron_affinity_eV": null}, "ground_state": {"method": "r²SCAN+U", "program": "dft", "energy_above_hull_meV_per_atom": 0, "magnetic_order": "antiferromagnetic"}, "notes_on_the_results": {"notes": ["More than 3.5 Å below the face, neighbouring atoms move 0.5 Å against each other as the slab relaxes, so it may no longer be a piece of this crystal. So its figures are unreliable, and none is given as a value."], "on_the_method": {"known_error": "None applies, since it gives no value."}}, "run_times": {"this_property": ["The learned potential PET-OMat, first guess at the structure, which DFT may not use (28 atoms): 13 s on 4 vCPUs (AMD EPYC).", "The learned potential PET-OMat, screening and relaxations of candidate slabs, 4 runs: from 61 s (at most 96 atoms, 1 face) to 5.6 min (at most 96 atoms, 9 faces) on 16 vCPUs, summing to 13 min.", "r²SCAN+U relaxation in a fixed cell, 7 runs (spin-polarised, cell with vacuum): from 22 s (28 atoms, 12 k-points, 5 steps) to 4.0 min (84 atoms, 10 k-points, 8 steps) on 16 vCPUs (AMD EPYC), summing to 14 min.", "r²SCAN+U single point, 3 runs (28 atoms, spin-polarised): from 26 s (48 k-points) to 1.8 min (16 k-points, cell with vacuum) on 4 vCPUs, summing to 2.9 min.", "r²SCAN+U single point, 10 runs (spin-polarised): from 15 s (28 atoms, 32 k-points) to 3.4 min (84 atoms, 18 k-points, cell with vacuum) on 16 vCPUs, summing to 11 min.", "r²SCAN+U single point with band energies, 3 runs (bands at 22 k-points, spin-polarised, cell with vacuum): from 1.9 min (56 atoms, 16 k-points) to 6.1 min (84 atoms, 18 k-points) on 16 vCPUs (AMD EPYC), summing to 12 min.", "r²SCAN+U single point with band energies (28 atoms, 24 k-points, bands at 1 k-point, spin-polarised): 28 s on 4 vCPUs (AMD EPYC).", "HSE06 single point with band energies (28 atoms, 24 k-points, bands at 1 k-point, spin-polarised): 65 s on 16 vCPUs (AMD EPYC).", "HSE06 single point, 2 runs (spin-polarised, cell with vacuum): 59 s (28 atoms, 6 k-points) and 2.2 min (56 atoms, 3 k-points) on 16 vCPUs (AMD EPYC).", "Together these used 15 vCPU-hours.", "These runs were for 4 cuts of its faces together."]}}